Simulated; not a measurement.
{"formula": "Cs3Lu2Cl9", "space_group": "R-3c", "property": "lattice thermal conductivity", "of": {"temperature_K": 300}, "method": {"name": "the phonons' Boltzmann equation with three-phonon, four-phonon and isotope scattering, and wave-like tunnelling between branches, on forces from r²SCAN+rVV10", "program": "The DFT code, phono3py 4.13 and FourPhonon 1.3, with our own scripts for the force constants", "known_error": "In our test of r²SCAN near 300 K on 7 crystals with such strongly damped phonons, it was typically a factor of 1.4 from the measured value, and mostly too low."}, "notes": ["The crystal is taken as perfectly ordered, and any mixing of its elements on one kind of site, as in a solid solution, would usually lower the conductivity, and greatly if their masses differ widely.", "The conductivity is a mean over directions, for the perfect lattice as it is at 0 K, whether or not that survives to this temperature.", "The force constants were fitted to the forces in 50 randomly displaced supercells, with Born charges found by perturbation theory with r²SCAN.", "The strongest bonds set the cubic forces' share, which says little of a loosely held atom.", "The carriers' medians are weighted by the heat that each mode carries, and that of the free path needn't be the product of the other two. These medians follow whichever modes still carry the heat, so more scattering can raise them.", "Branches are counted from the lowest at each wavevector.", "The phonons' mesh has 225 wavevectors, and a listed mode's share of the heat is that of all its equivalent wavevectors together. The modes nearest Γ also stand for the longer waves that the mesh misses, so their shares, and those of the lowest frequencies, depend on the mesh.", "Tunnelling between branches is in the conductivity, and is left out of the shares of the heat and of the medians.", "An element's sites are numbered in the order in which the structure lists them.", "Wavevectors q are in the reciprocal axes of the conventional cell.", "The remaining notes are on the crystal's structure and ground state.", "The gap of a halide in r²SCAN+rVV10 is typically 25 to 35% too narrow, by our tests."], "caution": "Some of these results are doubtful; see the notes after them.", "structure": {"cell": {"a": 12.796, "c": 18.019}, "sites": [["Cs", "18e", 0.3387, 0, 0.25], ["Lu", "12c", 0, 0, 0.1491], ["Cl", "18e", 0.8456, 0, 0.25], ["Cl", "36f", 0.0052, 0.1758, 0.4142]], "relaxed_in": "r²SCAN+rVV10", "starting_structure": "a calculated one from the Open Quantum Materials Database"}, "values": {"conductivity_W_per_m_K": 0.45, "conductivity_by_axis_W_per_m_K": {"a": 0.46, "b": 0.46, "c": 0.45}, "isotopically_pure_conductivity_W_per_m_K": 0.46, "conductivity_in_100_nm_grains_W_per_m_K": 0.4, "conductivity_by_axis_within_one_100_nm_grain_W_per_m_K": {"a": 0.39, "b": 0.39, "c": 0.41}, "frequency_below_which_heat_is_carried_in_100_nm_grains_cm-1": {"50%": 25, "90%": 84}, "percent_of_heat_by_the_lowest_three_branches_in_100_nm_grains": 68, "lattice_thermal_diffusivity_mm2_per_s": 0.35, "isochoric_heat_capacity_MJ_per_m3_K": 1.3, "heat_carriers": {"median_free_path_nm": 11, "median_speed_km_per_s": 1.4, "median_lifetime_ps": 6.0, "percent_of_heat_capacity_that_carries_half_the_heat": 0.7}, "frequency_below_which_heat_is_carried_cm-1": {"50%": 22, "90%": 65}, "percent_of_heat_by_frequency_cm-1": {"0 to 20": 42, "20 to 40": 41, "40 to 60": 7, "60 to 80": 2, "80 to 100": 2, "100 to 120": 2, "over 120": 5}, "percent_of_heat_by_branch": {"1": 20, "2": 24, "3": 28, "4": 6, "5": 3, "6": 1, "7 to 84": 18}, "modes_that_carry_the_most_heat": [{"branch": 3, "at": "q = (1/5, 0, 0)", "equivalent_wavevectors": 6, "frequency_cm-1": 17, "speed_km_per_s": 2.8, "lifetime_ps": 21, "percent_of_heat": 10.7}, {"branch": 2, "at": "q = (1/5, 0, 0)", "equivalent_wavevectors": 6, "frequency_cm-1": 10, "speed_km_per_s": 1.6, "lifetime_ps": 28, "percent_of_heat": 5.0}, {"branch": 1, "at": "q = (1/5, 0, 0)", "equivalent_wavevectors": 6, "frequency_cm-1": 8, "speed_km_per_s": 1.3, "lifetime_ps": 28, "percent_of_heat": 3.4}, {"branch": 2, "at": "q = (0, 1/5, 1/3)", "equivalent_wavevectors": 6, "frequency_cm-1": 14, "speed_km_per_s": 1.6, "lifetime_ps": 18, "percent_of_heat": 2.7}, {"branch": 2, "at": "q = (1/5, 0, 1/3)", "equivalent_wavevectors": 6, "frequency_cm-1": 14, "speed_km_per_s": 1.6, "lifetime_ps": 17, "percent_of_heat": 2.6}, {"branch": 3, "at": "q = (0, 1/5, 1/3)", "equivalent_wavevectors": 6, "frequency_cm-1": 22, "speed_km_per_s": 2.4, "lifetime_ps": 7.2, "percent_of_heat": 2.6}, {"branch": 3, "at": "q = (1/5, 1/5, 1/3)", "equivalent_wavevectors": 12, "frequency_cm-1": 31, "speed_km_per_s": 2.3, "lifetime_ps": 4.9, "percent_of_heat": 2.6}, {"branch": 3, "at": "q = (1/5, 0, 1/3)", "equivalent_wavevectors": 6, "frequency_cm-1": 22, "speed_km_per_s": 2.5, "lifetime_ps": 6.9, "percent_of_heat": 2.5}], "heat_capacity_weighted_anharmonic_linewidth_percent_of_frequency": 5.6, "cubic_forces_at_classical_thermal_displacements_percent_of_harmonic": 23, "four_phonon_percent_of_heat_carrying_phonons_scattering": 14, "tunnelling_percent_of_conductivity": 27}, "ground_state": {"method": "r²SCAN+rVV10", "program": "dft", "energy_above_hull_meV_per_atom": 0, "magnetic_order": "none"}, "notes_on_the_results": {"notes": ["The conductivity would be 13% higher without four-phonon scattering, and unchanged in the relaxation-time approximation.", "Our own correction for the longest sound waves, which phono3py's mesh samples poorly, gives 12% of the conductivity.", "The grains' walls are taken to scatter every phonon. The conductivity in grains includes 0.12 W/(m K) of tunnelling, which was calculated again with the walls' scattering added to the modes' widths. The values by axis within one grain include tunnelling.", "Tunnelling isn't calculated again for the mean values without four-phonon scattering and with one isotope of each element, but is held at 0.12 W/(m K).", "By the fitted force constants, the lowest optical mode at Γ is 35 cm⁻¹, moving the atoms mostly along c, with 50% of its kinetic energy on Lu, 27% on Cs and 23% on Cl (12% on Cl2 and 11% on Cl1); and the lowest mode of the waves that double the cell, at q = (1/2, 0, 1/2), is 26 cm⁻¹, with 38% of its kinetic energy on Cs, 35% on Lu and 27% on Cl (17% on Cl2). Under 40 cm⁻¹ the fit can be off by tens of cm⁻¹, and can hide a weak instability. A mode can be low because its atoms are heavy, so these shares needn't show which atom is held most loosely.", "At 300 K its phonons are strongly damped. Heat then also shifts their frequencies, which is left out, and can change the value by a third or more.", "A separate calculation of its harmonic spectrum, by frozen waves, found no imaginary mode at its own wavevectors."]}, "run_times": {"this_property": ["Drawing of randomly displaced supercells: 3 s on 4 vCPUs (AMD EPYC).", "r²SCAN+rVV10 single point, 54 runs: from 10 s (84 atoms, 1 k-point) to 67 s (140 atoms, 4 k-points) on 16 vCPUs, summing to 25 min.", "r²SCAN DFPT permittivity and Born charges with their ground state (28 atoms, 3×3×3 k-mesh, further k-points of its own for the field's response): 25 s on 16 vCPUs (AMD EPYC).", "phono3py and FourPhonon, phonon Boltzmann transport with three-phonon scattering and randomly sampled four-phonon processes, after a fit of force constants to given forces (28 atoms, 225 three-phonon q-points): 5.3 min on 16 vCPUs (AMD EPYC).", "Together these used 8.1 vCPU-hours."]}}